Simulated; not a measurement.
{"formula": "La2Cu4AuSn3", "space_group": "P-4m2", "property": "Mössbauer parameters", "of": {"nucleus": "119Sn"}, "method": {"name": "r²SCAN", "program": "dft", "known_error": "In our tests its isomer shifts missed 27 measured ones by 0.12 mm/s on average, and its splittings were typically a quarter off, and too large for tin(II)."}, "notes": ["The parameters are for atoms at rest. Velocities are for the γ ray of 23.87 keV. The splitting has the sign of eQVzz, for the excited level's tabulated quadrupole moment Q of −132 mb (Stone, IAEA, INDC(NDS)-0833, 2021). A site's number counts its element's sites in the structure's order.", "The isomer shift is against CaSnO₃ or SnO₂, from the density at the nucleus by a straight line that is fitted to the measured shifts of 27 sites. How well it ranks similar crystals hasn't been tested.", "Spin–orbit coupling is left out, which can move the gradients at and beside Au and Sn. In our tests it moved some heavy elements' by next to nothing, and Bi's in Bi₂Se₃ by over half."], "values": {"sites": {"Sn1": {"isomer_shift_mm_per_s": 1.82, "quadrupole_splitting_mm_per_s": 1.12, "Vzz_1e21_V_per_m2": -13.5, "asymmetry": 0, "Vzz_axis": "along c"}, "Sn2": {"isomer_shift_mm_per_s": 1.71, "quadrupole_splitting_mm_per_s": -0.27, "Vzz_1e21_V_per_m2": 3.24, "asymmetry": 0.16, "Vzz_axis": "along c (towards a neighbouring Cu)"}}, "mean_isomer_shift_mm_per_s": 1.75}, "structure": {"cell": {"a": 4.492, "c": 10.364}, "sites": [["La", "2g", 0, 0.5, 0.2442], ["Cu", "1a", 0, 0, 0], ["Cu", "1b", 0.5, 0.5, 0], ["Cu", "2g", 0, 0.5, 0.6261], ["Au", "1c", 0.5, 0.5, 0.5], ["Sn", "1d", 0, 0, 0.5], ["Sn", "2g", 0, 0.5, 0.8707]], "relaxed_in": "r²SCAN", "starting_structure": "a calculated one from the Alexandria database"}, "ground_state": {"method": "r²SCAN", "program": "dft", "energy_above_hull_meV_per_atom": 39, "magnetic_order": "none"}, "notes_on_the_results": {"notes": ["By Löwdin's projections, Sn1's valence shell holds 1.48 s and 3.27 p electrons, of which the p orbital along the axis of Vzz holds 1.14 electrons, and the two across it 1.07 each on average; Sn2's valence shell holds 1.44 s and 3.34 p electrons, of which the p orbital along the axis of Vzz holds 1.09 electrons, and the two across it 1.12 each on average. These counts move charge from anions to cations, so they compare only between sites with like neighbours, and to about 0.03 electron. In our tests an imbalance of under 0.2 electron followed the gradient poorly. In a few test crystals an s electron was worth about +3.6 mm/s of shift, and a p electron −0.4."]}, "run_times": {"this_property": ["r²SCAN single point with electric field gradients (10 atoms, 1,960 k-points): 49 s on 16 vCPUs (AMD EPYC).", "r²SCAN single point with electric field gradients (10 atoms, 864 k-points): 90 s on 4 vCPUs (AMD EPYC).", "r²SCAN single point (10 atoms, 432 k-points): 61 s on 4 vCPUs (AMD EPYC).", "Together these used 23 vCPU-minutes."]}}